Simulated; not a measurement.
{"formula": "Sc4Ru2GaSn", "space_group": "R-3m", "property": "orbital make-up of the electronic states", "method": {"name": "r²SCAN, with Löwdin's projections of the states", "program": "our DFT code", "known_error": "In our tests on 61 crystals, our DFT code and VASP agreed within 0.05 eV on a centre and 1 point on a share nine times in ten, but another choice of orbitals often changes a share by 10 to 60% of itself, and typically moves a centre by 0.1 eV, or by 0.3 for an early metal's d and 0.7 for a metal's p."}, "notes": ["Our DFT code projects the states on free atoms' orbitals, made orthogonal by Löwdin's method, and our own script averages over energy, so counts and shares are approximate.", "A shell's centre is the mean energy of the middle 80% of its filled states, over all its element's atoms, and its marks are the means around their 10% and 90% points. Its count includes its share of the bonds, so a formally empty shell has one too.", "Energies are from the Fermi level, and states are counted down to −12 eV, or −17 for Sc 3d, Ga 4s, Ga 4p, Sn 5s and Sn 5p. A shell may have gaps between its marks, so its centre is a mean and needn't be a level. Weight in a distant band can pull a mark far out, and the centre too.", "Densities of states are of both spins, and are converged to about 5%, except beside narrow peaks and in dips. Those at the Fermi level are averaged over about 0.1 eV, so beside a steep edge they take in its tail.", "The rest of the states lies in shells that aren't named, such as most elements' outer s, or in no orbital, as between the atoms. Most metals' empty p shells aren't projected on, so their neighbours' counts and shares take in part of that weight.", "The d shell of Sc is wide enough to take in part of the neighbours' states, so its weight in the filled states and at the Fermi level can be too high.", "These states are calculated without spin–orbit coupling, which would split Sn 5p."], "values": {"filled_shells": {"Sc 3d": {"electrons_per_atom": 1.9, "centre_eV": -2.09, "lower_mark_eV": -4.7, "upper_mark_eV": -0.5}, "Ru 4d": {"electrons_per_atom": 7.5, "centre_eV": -2.12, "lower_mark_eV": -3.3, "upper_mark_eV": -1.1}, "Ga 4s": {"electrons_per_atom": 1.2, "centre_eV": -6.95, "lower_mark_eV": -7.6, "upper_mark_eV": -3.4}, "Ga 4p": {"electrons_per_atom": 2.6, "centre_eV": -2.6, "lower_mark_eV": -4.3, "upper_mark_eV": -0.9}, "Sn 5s": {"electrons_per_atom": 1.4, "centre_eV": -8.35, "lower_mark_eV": -9.0, "upper_mark_eV": -4.7}, "Sn 5p": {"electrons_per_atom": 3.2, "centre_eV": -3.17, "lower_mark_eV": -4.6, "upper_mark_eV": -1.1}}, "states_at_the_fermi_level_per_eV_per_atom": 0.46, "mean_states_per_eV_per_atom_in_ranges_from_the_fermi_level": {"−1.5 to 0 eV": 0.53, "−0.3 to 0 eV": 0.48, "0 to 0.3 eV": 0.47, "0 to 1.5 eV": 0.91}, "shares_at_the_fermi_level_percent": {"Sc 3d": 45, "Ru 4d": 30, "Ga 4p": 7, "Sn 5p": 4, "Ga 4s": 2, "Sn 5s": 1, "the rest": 10}, "states_at_the_fermi_level_per_eV_per_atom_of_its_element": {"Sc 3d": 0.42, "Ru 4d": 0.56, "Ga 4s": 0.074, "Ga 4p": 0.25, "Sn 5s": 0.043, "Sn 5p": 0.16}}, "structure": {"cell": {"a": 4.68, "c": 23.021}, "sites": [["Sc", "6c", 0, 0, 0.121], ["Sc", "6c", 0, 0, 0.3717], ["Ru", "6c", 0, 0, 0.2499], ["Ga", "3a", 0, 0, 0], ["Sn", "3b", 0, 0, 0.5]], "relaxed_in": "r²SCAN", "starting_structure": "a calculated one from the Alexandria database"}, "ground_state": {"method": "r²SCAN", "program": "our DFT code", "energy_above_hull_meV_per_atom": 93, "magnetic_order": "none"}, "notes_on_the_results": {"notes": ["Within 1.5 eV of the Fermi level the density of states, per eV and atom and averaged over about 0.1 eV, is highest (1.87) at +1.35 eV. Within 1.5 eV of the Fermi level it is lowest (0.37) at +0.45 eV."]}, "run_times": {"this_property": ["Our DFT code, r²SCAN single point with density of states (8 atoms, 9×9×9 k-mesh, 17×17×17 k-mesh for the density of states): 25 s on 16 vCPUs (AMD EPYC)."]}}